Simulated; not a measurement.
{"formula": "Zr2Ir2BiAs", "space_group": "Pm", "property": "Mössbauer parameters", "of": {"nucleus": "193Ir"}, "method": {"name": "r²SCAN", "program": "dft", "known_error": "These runs use's own PAW data, which differ from the ground state's."}, "notes": ["Spin–orbit coupling is left out, which can move the gradients at and beside Ir and Bi. In our tests it moved some heavy elements' by next to nothing, and Bi's in Bi₂Se₃ by over half.", "Where the asymmetry is near 1, the signs and Vzz's axis say little.", "The remaining notes are on the crystal's structure and ground state.", "The ground state's band edges weren't searched for again with spin–orbit coupling, so its gap with that may be too wide. The ground state's two gaps alone don't show whether spin–orbit coupling has inverted the bands.", "Without spin–orbit coupling, the gap in r²SCAN of a compound of Pb, Bi or Po can be far wider than the real one, as it is in PbTe and Bi₂Te₃.", "With spin–orbit coupling a gap in r²SCAN is usually too narrow, unless the bands are inverted, so it needn't be nearer the real one than the gap without."], "structure": {"cell": {"a": 10.89, "b": 4.443, "c": 10.911, "beta": 109.5}, "sites": [["Zr", "1a", 0, 0, 0], ["Zr", "1a", 0.2417, 0, 0.7544], ["Zr", "1a", 0.4909, 0, 0.5081], ["Zr", "1a", 0.7497, 0, 0.27], ["Zr", "1b", 0.1206, 0.5, 0.3921], ["Zr", "1b", 0.3748, 0.5, 0.1343], ["Zr", "1b", 0.6141, 0.5, 0.8768], ["Zr", "1b", 0.874, 0.5, 0.6327], ["Ir", "1a", 0.0007, 0, 0.7543], ["Ir", "1a", 0.2411, 0, 0.5134], ["Ir", "1a", 0.5049, 0, 0.2678], ["Ir", "1a", 0.745, 0, 0.0067], ["Ir", "1b", 0.1237, 0.5, 0.1218], ["Ir", "1b", 0.3623, 0.5, 0.875], ["Ir", "1b", 0.6102, 0.5, 0.6245], ["Ir", "1b", 0.8739, 0.5, 0.3943], ["Bi", "1a", 0.2449, 0, 0.2586], ["Bi", "1a", 0.4953, 0, 0.009], ["Bi", "1a", 0.7444, 0, 0.7546], ["Bi", "1b", 0.8728, 0.5, 0.1345], ["As", "1a", 0.9963, 0, 0.5113], ["As", "1b", 0.1228, 0.5, 0.8803], ["As", "1b", 0.3676, 0.5, 0.6331], ["As", "1b", 0.6207, 0.5, 0.3873]], "relaxed_in": "r²SCAN", "starting_structure": "a calculated one from the Open Quantum Materials Database"}, "values": {"sites": {"Ir1": {"isomer_shift_mm_per_s": 0.32, "quadrupole_splitting_mm_per_s": -0.52, "Vzz_1e21_V_per_m2": -3.31, "asymmetry": 0.26, "Vzz_axis": "along c (along its bonds to As and Zr)"}, "Ir2": {"isomer_shift_mm_per_s": 0.31, "quadrupole_splitting_mm_per_s": -0.28, "Vzz_1e21_V_per_m2": -1.8, "asymmetry": 0.02, "Vzz_axis": "along a (along its bonds to As and Zr)"}, "Ir3": {"isomer_shift_mm_per_s": 0.31, "quadrupole_splitting_mm_per_s": -0.38, "Vzz_1e21_V_per_m2": -2.2, "asymmetry": 0.87, "Vzz_axis": "along b"}, "Ir4": {"isomer_shift_mm_per_s": 0.21, "quadrupole_splitting_mm_per_s": 0.49, "Vzz_1e21_V_per_m2": 3.09, "asymmetry": 0.34, "Vzz_axis": "along its bonds to Bi and Zr"}, "Ir5": {"isomer_shift_mm_per_s": 0.27, "quadrupole_splitting_mm_per_s": -0.15, "Vzz_1e21_V_per_m2": -0.92, "asymmetry": 0.66, "Vzz_axis": "at 89° to its shortest bond (to As)"}, "Ir6": {"isomer_shift_mm_per_s": 0.24, "quadrupole_splitting_mm_per_s": -0.67, "Vzz_1e21_V_per_m2": -4.21, "asymmetry": 0.44, "Vzz_axis": "along its bonds to As and Zr"}, "Ir7": {"isomer_shift_mm_per_s": 0.24, "quadrupole_splitting_mm_per_s": -0.71, "Vzz_1e21_V_per_m2": -4.53, "asymmetry": 0.27, "Vzz_axis": "along its bonds to As and Zr"}, "Ir8": {"isomer_shift_mm_per_s": 0.39, "quadrupole_splitting_mm_per_s": -0.1, "Vzz_1e21_V_per_m2": -0.58, "asymmetry": 0.7, "Vzz_axis": "along b"}}, "mean_isomer_shift_mm_per_s": 0.29}, "ground_state": {"method": "r²SCAN", "program": "dft", "energy_above_hull_meV_per_atom": 30, "magnetic_order": "none"}, "notes_on_the_results": {"notes": ["The parameters are for atoms at rest. Velocities are for the γ ray of 73 keV. The splitting has the sign of eQVzz, for the ground level's tabulated quadrupole moment Q of +751 mb (Stone, IAEA, INDC(NDS)-0833, 2021). A site's number counts its element's sites in the structure's order.", "By Löwdin's projections in the DFT code, Ir1's d orbitals hold 8.11 electrons, and dxy + dx²−y² − (dxz + dyz)/2 − dz² is +0.01, with z along the axis of Vzz; Ir6's d orbitals hold 8.14 electrons, and dxy + dx²−y² − (dxz + dyz)/2 − dz² is +0.01, with z along the axis of Vzz; Ir7's d orbitals hold 8.14 electrons, and dxy + dx²−y² − (dxz + dyz)/2 − dz² is 0.00, with z along the axis of Vzz. These counts move charge from anions to cations, so they compare only between sites with like neighbours, and to about 0.03 electron. A positive imbalance makes Vzz more positive, but uneven p orbitals, which aren't counted, often outweigh it.", "The isomer shift is against Ir metal, from the density at the nucleus by a straight line that is fitted to the measured shifts of 7 sites. So few sites make the known error itself unsure, and five of them are complex ions, which we calculated in salts of our own choice."]}, "run_times": {"this_property": ["r²SCAN single point with electric field gradients (24 atoms, 84 k-points): 2.7 min on 4 vCPUs (Intel Xeon).", "r²SCAN single point (24 atoms, 84 k-points): 44 s on 16 vCPUs (AMD EPYC).", "Together these used 23 vCPU-minutes."]}}